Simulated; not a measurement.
{"formula": "Mg2NbPd3Sb3", "space_group": "Cc", "property": "effective masses", "method": {"name": "r²SCAN without spin–orbit coupling or phonons, as the bare bands' conductivity masses, averaged over each edge's carriers at 300 K", "program": "The DFT code and BoltzTraP2 26.3.1", "known_error": "In our tests against HSE06 with spin–orbit coupling, r²SCAN's mean masses were 8% off for the electrons of 12 semiconductors and 13% off for the holes of nine, which were mostly too light."}, "notes": ["A carrier's mass is the harmonic mean over directions.", "The distance to the next band is the least at one k-point, among the states within 0.1 eV of the edge.", "Coordinates of k are in the reciprocal axes of the conventional cell."], "caution": "The crystal's structure or ground state is in some doubt; see the notes after the results.", "values": {"electron_mass_mₑ": 1.3, "electron_masses_by_direction_mₑ": {"at 10° from [101]": 0.89, "along b": 1.4, "at 10° from [10−1]": 1.9}, "electron_density_of_states_mass_mₑ": 3.2, "effective_density_of_conduction_states_at_300_K_per_cm3": 1.4e+20, "conduction_bottom_at": "zone-boundary point k = (0, 1, 0)", "distance_to_the_next_conduction_band_eV": 0.0, "hole_mass_mₑ": 0.75, "hole_masses_by_direction_mₑ": {"at 13° from [101]": 0.66, "along b": 0.69, "at 13° from [10−1]": 0.95}, "hole_density_of_states_mass_mₑ": 1.0, "effective_density_of_valence_states_at_300_K_per_cm3": 2.6e+19, "valence_top_at": "Γ", "distance_to_the_next_valence_band_eV": 0.03}, "structure": {"cell": {"a": 7.694, "b": 13.292, "c": 7.675, "beta": 109.5}, "sites": [["Mg", "4a", 0, 0.0835, 0], ["Mg", "4a", 0.0039, 0.2502, 0.5001], ["Nb", "4a", 0.0044, 0.4162, 0.0012], ["Pd", "4a", 0.3677, 0.4163, 0.1228], ["Pd", "4a", 0.3814, 0.2444, 0.6231], ["Pd", "4a", 0.3853, 0.0772, 0.1325], ["Sb", "4a", 0.2467, 0.0834, 0.7534], ["Sb", "4a", 0.2541, 0.2472, 0.2493], ["Sb", "4a", 0.2554, 0.4137, 0.7478]], "relaxed_in": "r²SCAN", "starting_structure": "a calculated one from the Open Quantum Materials Database"}, "ground_state": {"method": "r²SCAN", "program": "dft", "energy_above_hull_meV_per_atom": 0, "magnetic_order": "none"}, "notes_on_the_results": {"notes": ["The remaining notes are on the crystal's structure and ground state.", "Without spin–orbit coupling, a narrow gap in r²SCAN of a compound of Sb, Te, Hg or Tl can be too wide as well as too narrow."]}, "run_times": {"this_property": ["r²SCAN single point with band energies, 6 runs (18 atoms, 4×4×4 k-mesh): from 29 s (bands at 79 k-points) to 3.6 min (bands at 320 k-points) on 16 vCPUs (Intel Xeon), summing to 13 min.", "BoltzTraP2, band interpolation and Boltzmann transport (18 atoms, 8 bands, 648 irreducible k-points): 28 s on 4 vCPUs (AMD EPYC).", "Together these used 3.5 vCPU-hours."]}}